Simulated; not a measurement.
{"formula": "Pt2CuZn", "space_group": "Fm-3m", "property": "relaxed structure and formation energy", "method": {"name": "r²SCAN", "program": "our DFT code", "known_error": "On alloys and other crystals with few anions or none in our tests, it missed measured formation enthalpies by 0.05 eV per atom and volumes by 1.5% on average. Its competing phases and elements may have used any of our builds. Put on one zero, their energies agreed within 0.13 meV per atom in nine of ten, but about one magnetic run in fifty ended in another state."}, "notes": ["A learned potential took the relaxation's first steps, and DFT finished it. No distortion of lower symmetry was looked for, except any that an order of spins or orbitals brings, so the crystal may be unstable against one.", "The values with spin–orbit coupling rest on a further run, with no atom moved. All the others leave it out. In our tests on six compounds, our DFT code and VASP differed by 0.01 eV per atom on average in the coupling's effect on the formation energy.", "The hull is built from a list of measured and predicted phases of these elements, in the same method. Most of those were relaxed by a learned potential and then loosely by DFT, which in a few left the potential's cell as it was.", "In our tests the cohesive energies of 22 transition metals missed by 0.4 eV per atom on average, and a compound carries its elements' errors in proportion.", "The states at the Fermi level are averaged over about 0.1 eV.", "The formation energy is relative to fcc Pt, fcc Cu and hcp Zn.", "The relaxed crystal is itself among the listed phases, one from the Materials Project."], "structure": {"cell": {"a": 6.029}, "sites": [["Pt", "8c", 0.25, 0.25, 0.25], ["Cu", "4a", 0, 0, 0], ["Zn", "4b", 0.5, 0.5, 0.5]], "relaxed_in": "r²SCAN", "before_relaxation": {"source": "a calculated one from the Open Quantum Materials Database", "space_group": "Pmmn", "origin_choice": 2, "cell": {"a": 4.359, "b": 5.821, "c": 4.402}, "sites": [["Pt", "4e", 0.25, 0.5, 0.2308], ["Cu", "2a", 0.25, 0.25, 0.7297], ["Zn", "2b", 0.25, 0.75, 0.728]]}}, "values": {"formation_energy_eV_per_atom": -0.415, "energy_above_hull_meV_per_atom": 1, "cohesive_energy_eV_per_atom": 4.6, "band_gap_eV": 0.0, "states_at_fermi_level_per_eV_per_atom": 0.16, "unenhanced_sommerfeld_coefficient_mJ_per_K2_per_mol_of_atoms": 0.37, "density_g_per_cm3": 15.73, "volume_Å3_per_atom": 13.7, "magnetic_order": "none", "formation_energy_with_spin_orbit_eV_per_atom": -0.387, "band_gap_with_spin_orbit_eV": 0.0, "states_at_fermi_level_with_spin_orbit_per_eV_per_atom": 0.17, "dimensions_of_bonding": 3, "is_polar": false, "nearest_neighbours_Å": {"Pt–Cu": 2.61, "Pt–Zn": 2.61}, "neighbours": {"Pt": "4 Zn at 2.61 Å, 4 Cu at 2.61 Å and 6 Pt at 3.01 Å", "Cu": "8 Pt at 2.61 Å and 6 Zn at 3.01 Å", "Zn": "8 Pt at 2.61 Å and 6 Cu at 3.01 Å"}, "lowest_mixture_of_other_formulas": [{"formula": "Pt4CuZn3", "space_group": "I4/mmm", "share_of_atoms": 0.667, "formation_energy_eV_per_atom": -0.532, "structure_is_from": "Alexandria"}, {"formula": "PtCu", "space_group": "R-3m", "share_of_atoms": 0.333, "formation_energy_eV_per_atom": -0.184, "structure_is_from": "the Materials Project"}], "energy_above_that_mixture_meV_per_atom": 1}, "notes_on_the_results": {"notes": ["The crystal's relaxation began in space group Pmmn with 8 atoms in the primitive cell, and ended within 0.03 Å of the higher symmetry of space group Fm-3m.", "Another structure of this formula, one from OQMD in space group P4/mmm, lies 1 meV per atom above the crystal, which counts as a tie, and has nearly the same volume.", "No lower state came from starting with parallel spins."]}, "run_times": {"relaxation_and_ground_state": ["The learned potential PET-MAD, first guess at the structure, which DFT may not use (8 atoms): 12 s on 4 vCPUs (AMD EPYC).", "Our DFT code, r²SCAN single point, 8 runs: from 5 s (4 atoms, 8×8×8 k-mesh, light settings) to 19 s (8 atoms, 280 k-points, spin-polarised, light settings) on 4 vCPUs (Intel Xeon), summing to 88 s.", "Our DFT code, r²SCAN relaxation, 3 runs (8 atoms): from 9 s (350 k-points, 4 steps) to 24 s (768 k-points, 5 steps) on 16 vCPUs (Intel Xeon), summing to 44 s.", "Our DFT code, r²SCAN relaxation, 2 runs (4 atoms, 4 steps): 8 s (9×9×9 k-mesh) and 17 s (16×16×16 k-mesh) on 4 vCPUs (Intel Xeon).", "Our DFT code, r²SCAN single point with band energies (4 atoms, 9×9×9 k-mesh, bands at 145 k-points): 9 s on 4 vCPUs (Intel Xeon).", "Our DFT code, r²SCAN single point with density of states (4 atoms, 14×14×14 k-mesh): 13 s on 4 vCPUs (Intel Xeon).", "Our DFT code, r²SCAN+SOC single point with density of states (4 atoms, 14×14×14 k-mesh): 16 s on 16 vCPUs (Intel Xeon).", "Together these used 26 vCPU-minutes."]}}